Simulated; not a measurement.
{"formula": "RbGa2Bi2", "space_group": "I4/mmm", "property": "orbital make-up of the electronic states", "method": {"name": "r²SCAN+rVV10, with Löwdin's projections of the states", "program": "our DFT code", "known_error": "In our tests on 61 crystals, our DFT code and VASP agreed within 0.05 eV on a centre and 1 point on a share nine times in ten, but another choice of orbitals often changes a share by 10 to 60% of itself, and typically moves a centre by 0.1 eV, or by 0.3 for an early metal's d and 0.7 for a metal's p."}, "notes": ["Our DFT code projects the states on free atoms' orbitals, made orthogonal by Löwdin's method, and our own script averages over energy, so counts and shares are approximate.", "A shell's centre is the mean energy of the middle 80% of its filled states, over all its element's atoms, and its marks are the means around their 10% and 90% points. Its count includes its share of the bonds, so a formally empty shell has one too.", "Energies are from the Fermi level, and states are counted down to −17 eV. A shell may have gaps between its marks, so its centre is a mean and needn't be a level. Weight in a distant band can pull a mark far out, and the centre too.", "Densities of states are of both spins, and are converged to about 5%, except beside narrow peaks and in dips. Those at the Fermi level are averaged over about 0.1 eV, so beside a steep edge they take in its tail.", "The empty d shell of Rb isn't projected on, though those of Ca, Sr and Ba are. So the other atoms' figures take in part of that weight, and can read up to about a fifth higher than they would beside one of those three.", "The rest of the states lies in shells that aren't named, such as most elements' outer s, or in no orbital, as between the atoms. Most metals' empty p shells aren't projected on, so their neighbours' counts and shares take in part of that weight.", "These states are calculated without spin–orbit coupling, which would split Bi 6p and Rb 4p."], "structure": {"cell": {"a": 4.682, "c": 14.971}, "sites": [["Rb", "2a", 0, 0, 0], ["Ga", "4d", 0, 0.5, 0.25], ["Bi", "4e", 0, 0, 0.3604]], "relaxed_in": "r²SCAN+rVV10", "starting_structure": "a calculated one from the Alexandria database"}, "values": {"filled_shells": {"Rb 4p": {"electrons_per_atom": 6.0, "centre_eV": -12.85, "lower_mark_eV": -13.0, "upper_mark_eV": -12.7}, "Ga 4s": {"electrons_per_atom": 1.3, "centre_eV": -5.79, "lower_mark_eV": -9.8, "upper_mark_eV": -1.4}, "Ga 4p": {"electrons_per_atom": 1.8, "centre_eV": null, "lower_mark_eV": null, "upper_mark_eV": -1.3}, "Bi 6s": {"electrons_per_atom": 1.7, "centre_eV": -10.95, "lower_mark_eV": -12.3, "upper_mark_eV": -5.8}, "Bi 6p": {"electrons_per_atom": 3.5, "centre_eV": -2.78, "lower_mark_eV": -6.3, "upper_mark_eV": -1.0}}, "states_at_the_fermi_level_per_eV_per_atom": 0.13, "mean_states_per_eV_per_atom_in_ranges_from_the_fermi_level": {"−1.5 to 0 eV": 0.31, "−0.3 to 0 eV": 0.13, "0 to 0.3 eV": 0.14, "0 to 1.5 eV": 0.37}, "shares_at_the_fermi_level_percent": {"Ga 4s": 36, "Bi 6p": 32, "Ga 4p": 25, "Bi 6s": 2, "the rest": 6}, "states_at_the_fermi_level_per_eV_per_atom_of_its_element": {"Ga 4s": 0.12, "Ga 4p": 0.08, "Bi 6s": 0.005, "Bi 6p": 0.1}}, "ground_state": {"method": "r²SCAN+rVV10", "program": "our DFT code", "energy_above_hull_meV_per_atom": 14, "magnetic_order": "none"}, "notes_on_the_results": {"notes": ["Part of Ga 4p lies far down, among the s bands, which pull its lower mark down to −11.4 eV, and can pull its centre too, which comes out at −4.26 eV, so neither is given as a value.", "Within 1.5 eV of the Fermi level the density of states, per eV and atom and averaged over about 0.1 eV, is highest (0.59) at +1.40 eV. Within 1.5 eV of the Fermi level it is lowest (0.12) at −0.15 eV.", "The remaining notes are on the crystal's structure and ground state.", "Spin–orbit coupling takes the ground state's density of states at the Fermi level from 0.13 to 0.17 per eV per atom."]}, "run_times": {"this_property": ["Our DFT code, r²SCAN+rVV10 single point with density of states (5 atoms, 8×8×8 k-mesh, 15×15×15 k-mesh for the density of states): 10 s on 16 vCPUs (Intel Xeon)."]}}